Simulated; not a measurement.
{"formula": "Na3In3OsO8", "space_group": "R-3m", "property": "relaxed structure and formation energy", "method": {"name": "r²SCAN", "program": "dft", "known_error": "On oxides and halides in our tests, it missed measured formation enthalpies by 0.07 eV per atom and volumes by 1% on average. Its competing phases and elements may have used any of our builds. Put on one zero, their energies agreed within 0.13 meV per atom in nine of ten, but about one magnetic run in fifty ended in another state."}, "notes": ["A learned potential took the relaxation's first steps, and DFT finished it. No distortion of lower symmetry was looked for, except any that an order of spins or orbitals brings, so the crystal may be unstable against one.", "The values with spin–orbit coupling rest on a further run, with no atom moved and the spins started along c. All the others leave it out.", "The hull is built from a list of measured and predicted phases of these elements, in the same method. Most of those were relaxed by a learned potential and then loosely by DFT, which in a few left the potential's cell as it was.", "In our tests the cohesive energies of 22 transition metals missed by 0.4 eV per atom on average, and a compound carries its elements' errors in proportion.", "A label such as O1 counts that element's sites, in the structure's order.", "The formation energy is relative to bcc Na, tetragonal In, hcp Os and O₂ molecules.", "Our list of phases has no other structure of this formula, so none was compared.", "With spin–orbit coupling a gap in r²SCAN is usually too narrow, so it needn't be nearer the real one than the gap without.", "The magnetic orders were compared without spin–orbit coupling, which is strong on Os, and can change which is lowest.", "r²SCAN can choose the wrong magnetic order, or give one to a crystal that really has none."], "caution": "Some of these results are doubtful; see the notes after them.", "structure": {"cell": {"a": 6.462, "c": 16.23}, "sites": [["Na", "9d", 0.5, 0, 0.5], ["In", "9e", 0.5, 0, 0], ["Os", "3a", 0, 0, 0], ["O", "6c", 0, 0, 0.262], ["O", "18h", 0.1545, 0.8455, 0.0655]], "relaxed_in": "r²SCAN", "before_relaxation": {"source": "a calculated one from the Alexandria database", "space_group": "R-3m", "cell": {"a": 6.552, "c": 16.566}, "sites": [["Na", "9d", 0.5, 0, 0.5], ["In", "9e", 0.5, 0, 0], ["Os", "3a", 0, 0, 0], ["O", "6c", 0, 0, 0.2622], ["O", "18h", 0.1523, 0.8477, 0.0652]]}}, "values": {"formation_energy_eV_per_atom": -1.672, "energy_above_hull_meV_per_atom": 63, "cohesive_energy_eV_per_atom": 4.42, "band_gap_eV": 0.34, "gap_is_direct": false, "least_direct_gap_eV": 0.4, "density_g_per_cm3": 6.21, "volume_Å3_per_atom": 13.04, "magnetic_order": "ferromagnetic", "kind_of_order_is_decided_in_this_method": false, "net_moment_μB_per_formula_unit": 2.0, "formation_energy_with_spin_orbit_eV_per_atom": -1.676, "band_gap_with_spin_orbit_eV": 0.0, "dimensions_of_bonding": 3, "is_polar": false, "nearest_neighbours_Å": {"Os–O": 2.03, "In–O": 2.2, "Na–O": 2.42}, "neighbours": {"Na": "6 O (2 at 2.42 and 4 at 2.44 Å) [NaO₆ octahedron, angles 76 to 104°]", "In": "6 O (2 at 2.20 and 4 at 2.21 Å) [InO₆ octahedron, angles 77 to 103°]", "Os": "6 O at 2.03 Å [OsO₆ octahedron, angles 85 to 95°]", "O1": "3 In at 2.20 Å and 3 Na at 2.42 Å", "O2": "1 Os at 2.03 Å, 2 In at 2.21 Å and 2 Na at 2.44 Å"}, "shortest_distances_of_other_pairs_Å": {"Na–Na": 3.23, "In–In": 3.23, "In–Os": 3.23, "Na–In": 3.29, "Na–Os": 3.29}, "lowest_mixture_of_other_formulas": [{"formula": "NaInO2", "space_group": "R-3m", "share_of_atoms": 0.587, "formation_energy_eV_per_atom": -1.88, "structure_is_from": "the Materials Project"}, {"formula": "NaOsO3", "space_group": "P2_1/m", "share_of_atoms": 0.267, "formation_energy_eV_per_atom": -1.445, "structure_is_from": "our own calculations"}, {"formula": "In2O3", "space_group": "Ia-3", "share_of_atoms": 0.133, "formation_energy_eV_per_atom": -1.851, "structure_is_from": "the Materials Project"}, {"formula": "Os", "share_of_atoms": 0.013}], "energy_above_that_mixture_meV_per_atom": 63}, "notes_on_the_results": {"notes": ["Through its 6 O, Na shares edges with 4 Na, 4 In and 2 Os, and corners with 6 In. Through its 6 O, In shares edges with 4 Na, 4 In and 2 Os, and corners with 6 Na. Through its 6 O, Os shares edges with 6 Na and 6 In.", "The magnetic order is undecided, since the lowest states are too close to rank with confidence.", "The band gap is indirect, from a point near k = (0.31, 0.32, 0.04) to the zone-boundary point k = (0.5, 0, 0.5). Both edges of the gap belong to the minority spin. The least direct gap within one spin lies at the zone-boundary point k = (0.5, 0, 0.5). Here k is in the reciprocal axes of the conventional cell.", "With spin–orbit coupling it has no gap, as the valence and conduction bands, of both spins together, overlap by at least 0.09 eV.", "Without a U, the gap in r²SCAN of a compound with moments on an open d shell can be several times too narrow.", "By the formula's charges, its Os has four 5d electrons, and in an octahedron spin–orbit coupling usually leaves such an ion with no moment (J = 0). So the real crystal may well have no moments on Os, and no order of them. In our tests K₂OsBr₆ and Ba₂YIrO₆ kept their moments even with the coupling, though both are really non-magnetic (Warzanowski et al., doi:10.1103/PhysRevB.108.125120, 2023; and Hammerath et al., arXiv:1707.06027, 2017)."]}, "run_times": {"relaxation_and_ground_state": ["The learned potential PET-MAD, first guess at the structure, which DFT may not use (15 atoms): 10 s on 4 vCPUs (Intel Xeon).", "r²SCAN single point, 5 runs (15 atoms): from 16 s (4×4×4 k-mesh, spin-polarised) to 39 s (98 k-points, spin-polarised, light settings) on 4 vCPUs (Intel Xeon), summing to 2.2 min.", "r²SCAN single point, 4 runs (30 atoms, spin-polarised): from 8 s (49 k-points, light settings) to 18 s (64 k-points, light settings) on 16 vCPUs (Intel Xeon), summing to 57 s.", "r²SCAN relaxation (15 atoms, 6×6×6 k-mesh, spin-polarised, 6 steps): 8 s on 16 vCPUs (AMD EPYC).", "r²SCAN single point with band energies, 3 runs (15 atoms, 6×6×6 k-mesh, spin-polarised): from 4 s (bands at 11 k-points) to 18 s (bands at 102 k-points) on 16 vCPUs, summing to 33 s.", "r²SCAN single point with band energies (15 atoms, 4×4×4 k-mesh, bands at 16 k-points, spin-polarised): 33 s on 4 vCPUs (Intel Xeon).", "r²SCAN+SOC single point with band energies (15 atoms, 4×4×4 k-mesh, bands at 16 k-points): 19 s on 16 vCPUs (Intel Xeon).", "Together these used 43 vCPU-minutes."]}}